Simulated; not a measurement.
{"formula": "BaFeAsF", "space_group": "P4/nmm", "property": "a calculation that gave no result", "of": {"calculation": "the electrons' response", "settings": {"functional": "hse06"}}, "method": {"name": "the electrons' response in HSE06, for the crystal as relaxed in r²SCAN", "program": "dft"}, "notes": ["The remaining notes are on the crystal's structure and ground state.", "In square sheets of Fe in tetrahedra, r²SCAN gives moments that are too large, and often a gap. Real crystals with such sheets are mostly metals, with smaller moments or, as in FeSe and LiFeAs, no magnetic order.", "r²SCAN can choose the wrong magnetic order, or give one to a crystal that really has none."], "caution": "The crystal's structure or ground state is in some doubt; see the notes after the results.", "structure": {"origin_choice": 2, "cell": {"a": 4.173, "c": 9.531}, "sites": [["Ba", "2c", 0.25, 0.25, 0.3332], ["Fe", "2a", 0.75, 0.25, 0], ["As", "2c", 0.25, 0.25, 0.8599], ["F", "2b", 0.75, 0.25, 0.5]], "relaxed_in": "r²SCAN", "starting_structure": "a calculated one from the Open Quantum Materials Database"}, "ground_state": {"method": "r²SCAN", "program": "dft", "energy_above_hull_meV_per_atom": 0, "magnetic_order": "antiferromagnetic"}, "notes_on_the_results": {"notes": ["The electrons, or their response, did not reach self-consistency.", "The remaining notes are on the crystal's structure and ground state.", "In its magnetic order, a distortion strains the crystal by up to 1.7%, which is averaged out in the structure that is given."]}, "run_times": {"this_calculation": ["HSE06 single point (16 atoms, 24 k-points, spin-polarised): 30 s on 16 vCPUs (AMD EPYC).", "HSE06 DFPT permittivity and Born charges with their ground state, stopped by an error, 2 runs (16 atoms, 24 k-points, spin-polarised): 14 to 15 min each on 32 vCPUs (Intel Xeon).", "Together these used 16 vCPU-hours."]}}